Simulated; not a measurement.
{"formula": "Ca2ZnN2", "space_group": "I4/mmm", "property": "point defect", "of": {"defect": "Zn vacancy"}, "method": {"name": "HSE06 supercell at one k-point, with the atoms held where r²SCAN left them after a search in PBEsol, and corrected for its size", "program": "VASP 6.6.1, with our DFT code for the band gap and the permittivities, and pydefect 0.10.1 for the correction", "known_error": "This sort of defect wasn't checked systematically, but donors' levels deeper than 0.1 eV were 0.3 eV from measured ones on average, and anion vacancies' 0.5 eV."}, "notes": ["Charges from +4 to −2 were calculated, in a supercell of 60 atoms whose images lie 10.1 Å apart. There, at one mean-value k-point, away from Γ, VASP relaxed 34 defect structures with PBEsol, and then, with r²SCAN, the best at each charge that the defect held. A relaxation stops, often at its first step in the second functional, once it is predicted to gain under 4 meV more in the first or 8 meV in the second, and that gain is counted. One that runs out of steps may have up to 50 meV left. The size correction (after Kumagai and Oba) uses a static permittivity of 14.0 to 14.1 by axis.", "Each charge's spin was chosen at a k-point that splits degenerate levels, and in PBEsol unless another came close there, so a higher one may be the true one. Only the nearest neighbours are listed, so longer bonds may be left out."], "caution": "Some of these results are doubtful; see the notes after them.", "structure": {"cell": {"a": 3.571, "c": 12.503}, "sites": [["Ca", "4e", 0, 0, 0.3369], ["Zn", "2a", 0, 0, 0], ["N", "4e", 0, 0, 0.1456]], "relaxed_in": "r²SCAN", "starting_structure": "a measured one from the Crystallography Open Database"}, "values": {"host_band_gap_eV": 1.65, "stable_charges": null, "transition_levels": [{"charges": "+3/+2", "above_valence_band_eV": 0.12, "below_conduction_band_eV": 1.53}, {"charges": "+2/+1", "above_valence_band_eV": 1.07, "below_conduction_band_eV": 0.58}, {"charges": "+1/-2", "above_valence_band_eV": null, "below_conduction_band_eV": null}]}, "ground_state": {"method": "r²SCAN", "program": "our DFT code", "energy_above_hull_meV_per_atom": 0, "magnetic_order": "none"}, "notes_on_the_results": {"notes": ["VASP then ran HSE06 on seven of the defect's structures and on the perfect cell, with the atoms held. Those are the states that were stable in r²SCAN or might become so, and the hybrid hasn't tested any other charge. The valence-band top is the perfect cell's highest level, moved by r²SCAN's step from its k-point to the true top, and the gap of 1.6 eV is HSE06's by our DFT code.", "The study in r²SCAN has these doubts. The closed shell at a charge of 0 came out unstable beside a stable open one, from whose structure it wasn't started. So a lower form or spin of it may have been missed, and its energy and levels aren't settled. The hybrid ran only on its structures, so a level beside a charge of 0 isn't settled here either.", "As the Fermi level rises through the gap, the defect's charge seems to go from +3 to +2, then +1, then −2. (+3/+2) lies 0.12 eV above the valence-band top and 1.53 eV below the conduction-band bottom. (+2/+1) lies 1.07 eV above the valence-band top and 0.58 eV below the conduction-band bottom. (+1/−2) isn't settled: at a charge of 0, a further electron may well be held like the one before it, but this method can't show by how much. Whatever that state's energy, the charges +1 and −1 cross 1.61 eV above the valence-band top and 0.04 eV below the conduction-band bottom, so the donor level is at least that deep. The charge of −2 may not be stable at all, since the state at a charge of 0 may lie lower.", "Counting from the valence-band top, the study from r²SCAN's energies, in the same gap, has (+3/+2) at 0.07 eV; (+2/+1) at 1.15 eV; (+1/−2) at 1.29 eV. Not all of that study's levels are settled.", "At a charge of −2, its 2 nearest N (at first 1.82 Å away) move about 0.3 Å outwards. At a charge of +1, with one unpaired electron and 74% of the atoms' spin on two N, one N atom nearby moves 2.5 Å, into the empty site, and then has 1 N at 1.26 Å. At a charge of +2, with two unpaired electrons and 83% of the atoms' spin on two N, one N atom nearby moves 2.4 Å, into the empty site, and then has 1 N at 1.27 Å. At a charge of +3, with one unpaired electron and 90% of the atoms' spin on two N, one N atom nearby moves 2.3 Å, into the empty site, and then has 1 N at 1.20 Å.", "At a charge of +3, HSE06 leaves a force of 1.5 eV/Å, net of any in the perfect cell, on an atom, so that state might gain up to some tenths of an eV by relaxing. At a charge of +1 a carrier has a wide orbital, which in so small a cell gains up to 0.14 eV too much by exchange with itself, so it may be bound that much less.", "At a charge of 0 or above, the vacancy's holes can bond the anions around it in many ways. So further starting structures brought those anions together, or moved one towards the empty site. The most promising new structures, if any, were also relaxed in r²SCAN, and count where it finds them clearly lower. A still lower one isn't ruled out. That near the valence-band top, and at so high a charge, (+3/+2) may not lie in the gap at all, given the error of the correction for the cell's size.", "These further numbers aren't settled. By HSE06's own states, at +4, +3, +2, +1, 0, −1 and −2, (+1/−2) lies 0.16 eV below the conduction-band bottom, and (+1/0) lies 0.37 eV inside the conduction band. The energy of so spread an electron depends on the cell. At its one k-point, the perfect crystal's lowest empty level lies 0.19 eV above the conduction-band bottom, and the electron gains up to 0.14 eV by exchange with itself.", "The remaining notes are on the crystal's structure and ground state.", "At its size, the gap in r²SCAN is typically 20 to 40% too narrow, by our tests, and can be under half the real one."]}, "run_times": {"this_property": ["Our DFT code, r²SCAN single point (5 atoms, 147 k-points): 5 s on 4 vCPUs (AMD EPYC).", "Our DFT code, HSE06 single point with band energies (5 atoms, 243 k-points, bands at 4 k-points): 34 s on 16 vCPUs (AMD EPYC).", "Our DFT code, r²SCAN single point with band energies (5 atoms, 243 k-points, bands at 4 k-points): 5 s on 4 vCPUs (AMD EPYC).", "Our DFT code, r²SCAN DFPT Γ-point phonons, permittivity and Born charges with their ground state (5 atoms, 288 k-points, further k-points of its own for the field's response): 30 s on 4 vCPUs (Intel Xeon 6975P-C).", "pydefect, finite-size charge corrections, 42 runs: 2 to 4 s each on 4 vCPUs, summing to 98 s.", "Its runs, timed or not, include those on the perfect crystal, and the semilocal search for the defect's structures."]}}